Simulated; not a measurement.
{"step": "Si–H + H on an anion → bare Si + H₂, in a cell of charge +1", "site": "a dangling bond on Si, backed by three Si", "place": "1.0 Å into the Si from interface 2, Si(001) under Si₂N₂O", "stack": "Si₂N₂O on Si(001)", "series": ["H that takes the H off one passivated site (at H120, a dangling bond on Si, backed by three Si) in a stack of Si₂N₂O on Si(001), by that H", "the step X–H + H on an anion → bare X + H₂, in a cell of charge +1 (X is the site's own atom), at the dangling bonds in a stack of Si₂N₂O on Si(001)"], "model": "The clean cell has 244 atoms and is 11.5 × 11.5 Å in the plane. It repeats 18 Å of Si and 10 Å of amorphous Si₂N₂O, with no vacuum. In the plane the Si has r²SCAN's lattice constant (a = 5.444 Å). The film is one small, fully bonded network of about 2.9 g/cm³, which stands in for the glass. The channel's atoms with one, two and three bonds to O or N number 2, 6 and 1 at interface 1, and 2, 6 and 1 at interface 2. The cell is one of 48 networks that were annealed by switching bonds under a model of springs, with eight H atoms on chosen sorts of site. The learned potential PET-MAD relaxed the lowest, and r²SCAN chose among eight for a low energy, a clean gap, a small field in the channel and a usual density. The first choice broke bonds as it aged, and this is a later one. The cell was aged until 47 anneals and pushes with PET-MAD proposed nothing that r²SCAN put 0.01 eV lower. r²SCAN then relaxed its atoms and its period. A real interface has many local structures, and this is only one.", "method": "Plane-wave PAW DFT in our DFT code, with waves that fade out about a cutoff of 510 eV and end at 561, the one k-point (¼, ¼, ¼) and 0.01 eV of Gaussian smearing. A model of springs sketched routes for this step, with its possible partners and the sides from which they meet. A learned potential followed those, and proposed 4 routes. The meta-GGA r²SCAN took a single point at each one's top, and relaxed the ends of each, with all atoms free in a fixed lattice. It ran a climbing-image nudged elastic band of five inner images on 2 of them, and the one with about the lowest top is given, with a preference for the named bonds and for low ends. The screened hybrid HSE06 then relaxed that route's ends and band again. The values in the double range-separated hybrid HISS are single points on HSE06's structures. A charge's periodic images are removed by this study's own solution of Komsa and Pasquarello's model for layered dielectrics. A band edge is the bulk's in the same functional, lined up by the potential in its layer. Every functional's start, top and end were solved with a search for lower electronic states. This is one step at one site of one model, and another mechanism can be lower. The energies have no vibrations, tunnelling or temperature.", "known_errors": "Against 10 measured activation energies of H₂'s reaction with dangling bonds and of the H's loss, with zero-point terms, HSE06 was 0.35 eV off on average (16% of their size). That missed our marks, but beat predicting no change between like cases. The others' mean misses were: HISS 0.36 eV (17%), r²SCAN 0.39 eV (18%). At the Si and Ge of a channel, its barriers counted from H₂ in the gas were on average 0.33 eV too low (21%), and its energies to free an H atom 0.48 eV too high (18%). Some of the measured barriers count from H₂ dissolved in the oxide, which could move that first error by 0.1 eV (6%) either way. Those are all in Si, SiGe, SiC or SiO₂, and no other material's, passivant's or step's energy was checked. In 162 cases drawn at random, a wider search from another seed found a top over 0.1 eV lower in r²SCAN for 11, by up to 1.05 eV (65% of its barrier). In 124 cases, VASP's r²SCAN barrier on the same structures differed by 0.01 eV on average (0.9%). A site alone was relaxed once from the clean stack's structure, with no search for lower forms. ", "notes": ["In HSE06 and r²SCAN the end's H₂ is stretched, so it is bound to the site and not free."], "conventions": "The reaction energy is the end's less the start's. Each is this route's own local minimum, with the reactants or the products side by side, and their lowest form can lie well under it. Atoms keep their numbers in the clean stack, but for added ones and the site's own H, which follow those, and z runs across the layers. Each near atom is given in one periodic image, so a bond may cross the cell's edge. An IAO charge is an atom's charge in our DFT code's intrinsic atomic orbitals. This thin cell's gap is wider than the bulk's, so it can hold a carrier on atoms that it would leave in a thick layer.", "bonds_in_HSE06": {"broken": ["Si8–H245", "O242–H246"], "formed": ["H245–H246"]}, "barrier_eV": {"HSE06": 0.8, "HISS": 0.93, "r²SCAN": 0.67}, "reverse_barrier_eV": {"HSE06": 0.17, "HISS": 0.24, "r²SCAN": 0.12}, "reaction_energy_eV": {"HSE06": 0.62, "HISS": 0.7, "r²SCAN": 0.55}, "eV over the neutral dangling bond alone, H₂ in the gas and a hole at the valence edge of Si": {"start": {"HSE06": -0.45, "HISS": -0.71, "r²SCAN": -0.06}, "top": {"HSE06": 0.35, "HISS": 0.23, "r²SCAN": 0.61}, "end": {"HSE06": 0.17, "HISS": -0.01, "r²SCAN": 0.49}}, "agreement_of_the_functionals": {"spread_of_the_barrier": "0.26 eV, or 32% of HSE06's barrier", "all_give_the_reaction_energy_one_sign": true}, "paths": {"HSE06": {"distance_along_it_angstrom": [0.0, 0.34, 0.71, 1.08, 1.4, 1.77, 2.05], "uncorrected_energy_eV": [0.0, 0.03, 0.34, 0.81, 0.74, 0.67, 0.65], "lengths_angstrom": {"Si8–H245": [1.5, 1.5, 1.55, 1.71, 1.82, 1.86, 1.86], "O242–H246": [0.97, 0.98, 1.07, 1.49, 1.8, 2.08, 2.26], "H245–H246": [1.83, 1.64, 1.24, 0.88, 0.8, 0.79, 0.8]}}, "r²SCAN": {"distance_along_it_angstrom": [0.0, 0.23, 0.52, 0.78, 1.07, 1.48, 1.95], "uncorrected_energy_eV": [0.0, 0.01, 0.12, 0.48, 0.69, 0.62, 0.58], "lengths_angstrom": {"Si8–H245": [1.5, 1.5, 1.51, 1.6, 1.72, 1.84, 1.86], "O242–H246": [0.98, 0.98, 1.01, 1.18, 1.52, 1.88, 2.21], "H245–H246": [1.81, 1.69, 1.42, 1.1, 0.87, 0.79, 0.79]}}}, "hydrogen's_vibrations_in_r²SCAN": {"moving_atoms_with_all_others_held": ["H245", "H246"], "harmonic_modes_per_cm": {"start": [437, 613, 699, 1039, 2131, 3401], "top": ["320i", 445, 821, 983, 1408, 2483], "end": [297, 386, 551, 785, 986, 3584]}, "zero_point_energy_to_add_eV": {"barrier": {"H": -0.135, "D": -0.096}, "reverse_barrier": {"H": -0.028, "D": -0.02}, "reaction_energy": {"H": -0.107, "D": -0.076}}}, "rates": {"about": "Estimates as (kT/h) exp(−barrier/kT), with any zero-point term above, and with no entropy or tunnelling. They are for atoms that already lie as at that end, so the supply of a reactant isn't in them. A barrier under 0.15 eV has none, nor has a path with no top between its ends, or an end that is held or that lies over a dip. The isotope ratio is from the harmonic partition functions of the modes above. An error of 0.1 eV is a factor of 18 at 125 °C, and of 6 at 400 °C.", "forward at 125 °C": {"log10_per_second": {"HSE06": 4.5, "HISS": 2.9, "r²SCAN": 6.1}, "spread_in_decades": 3.2, "rate_over_that_with_D_for_every_moving_H": 3.6}, "forward at 400 °C": {"log10_per_second": {"HSE06": 8.2, "HISS": 7.2, "r²SCAN": 9.1}, "spread_in_decades": 1.9, "rate_over_that_with_D_for_every_moving_H": 2.3}, "reverse at 125 °C": {"log10_per_second": {"HISS": 10.2}, "rate_over_that_with_D_for_every_moving_H": 1.8}, "reverse at 400 °C": {"log10_per_second": {"HISS": 11.6}, "rate_over_that_with_D_for_every_moving_H": 1.7}}, "electrons_in_HSE06": {"gap of Si, eV": 1.13, "start": {"iao_charges": {"H245": -0.13, "H246": 0.42, "Si8": 0.07, "O242": -0.74}}, "top": {"iao_charges": {"H245": -0.08, "H246": 0.24, "Si8": 0.2, "O242": -0.85}, "localised orbitals over the valence edge of Si": [{"eV": 1.11, "spin": "both", "filling": 0.0, "largest_shares": {"Si8": 0.16, "Si17": 0.05, "H245": 0.04, "H246": 0.04}}]}, "end": {"iao_charges": {"H245": 0.09, "H246": 0.12, "Si8": 0.2, "O242": -0.92}, "localised orbitals over the valence edge of Si": [{"eV": 1.06, "spin": "both", "filling": 0.0, "largest_shares": {"Si8": 0.16, "Si2": 0.04, "Si17": 0.04, "Si20": 0.04}}]}}, "ends_in_HSE06": {"start": [{"atom": "H245", "bonds_angstrom": {"Si8": 1.495}}, {"atom": "H246", "bonds_angstrom": {"O242": 0.974}}, {"atom": "Si8", "bonds_angstrom": {"H245": 1.495, "Si16": 2.367, "Si17": 2.382, "Si2": 2.438}, "bond_angles_degrees": [102.4, 107.2, 109.2, 111.0, 111.9, 115.0]}, {"atom": "O242", "bonds_angstrom": {"H246": 0.974, "Si181": 1.738, "Si214": 1.842}, "bond_angles_degrees": [114.3, 118.6, 124.6]}], "end": [{"atom": "H245", "bonds_angstrom": {"H246": 0.795}}, {"atom": "H246", "bonds_angstrom": {"H245": 0.795}}, {"atom": "Si8", "bonds_angstrom": {"Si16": 2.354, "Si17": 2.364, "Si2": 2.446}, "bond_angles_degrees": [113.0, 115.6, 117.8]}, {"atom": "O242", "bonds_angstrom": {"Si181": 1.643, "Si214": 1.668}, "bond_angles_degrees": [125.4]}]}, "near_atoms_in_HSE06_angstrom": {"start": {"H246": [0.28, 0.59, -0.28], "H245": [-0.3, -1.02, 0.36], "O242": [0.05, 1.21, -1.0], "Si8": [0.09, -1.19, 1.79], "Si181": [-1.23, 0.77, -2.1], "O226": [-2.29, -0.04, -1.19], "Si214": [0.65, 2.93, -0.73], "N154": [0.93, 2.73, 0.92], "O244": [-1.43, -2.52, -1.08], "Si208": [-2.67, -1.54, -0.71], "Si16": [-0.65, 0.69, 3.03], "Si9": [-0.72, 2.66, 1.76], "Si2": [2.53, -1.25, 1.67], "N160": [2.06, -1.01, -2.45], "N150": [-0.63, -0.12, -3.41], "N142": [-2.2, 2.6, 0.7], "O240": [-3.06, -1.52, 0.85], "N127": [-1.73, 2.36, -2.37], "O243": [1.7, 2.96, -1.9], "Si200": [-2.09, 3.32, -0.91], "H176": [2.99, 1.45, -2.39], "N132": [-0.56, 4.1, -0.95], "Si17": [-0.79, -3.13, 2.86], "Si19": [1.25, 0.75, 4.38], "Si20": [1.07, -3.23, 4.36]}, "top, those over 0.1 Å from the start": {"H246": [0.0, 0.0, 0.0], "H245": [-0.13, -0.83, 0.26], "Si8": [0.17, -1.14, 1.91], "Si214": [0.6, 2.76, -0.75]}, "end, those over 0.1 Å from the start": {"H246": [-0.2, -0.55, 0.36], "H245": [-0.26, -1.34, 0.25], "Si8": [0.19, -1.22, 2.05], "Si214": [0.62, 2.77, -0.78]}}, "other_routes_in_r²SCAN": ["Its top lies 0.10 eV over the given one's."], "run_times": ["r²SCAN relaxation in our DFT code (244 atoms): 43 s on 16 vCPUs (AMD EPYC).", "r²SCAN single point with a search for lower states in our DFT code, 5 runs (243 to 245 atoms): 87 to 308 s each on 16 vCPUs (AMD EPYC, Intel Xeon).", "sketches of the reaction's routes from a model of springs: 4 s on 2 vCPUs (AMD EPYC).", "searches for saddles and their ends with a learned potential, and not DFT (245 atoms): 53 s on one shared H100.", "r²SCAN single point in our DFT code, 4 runs (245 atoms): 66 to 139 s each on 16 vCPUs (AMD EPYC 9755, Intel Xeon).", "r²SCAN relaxation of a reaction's end in our DFT code, 9 runs (243 to 245 atoms): 75 to 319 s each on 16 vCPUs (AMD EPYC, AMD EPYC 9755, Intel Xeon).", "r²SCAN elastic band in our DFT code, 2 runs (245 atoms): 752 to 1,207 s each on 16 vCPUs (Intel Xeon).", "HSE06 relaxation in our DFT code (244 atoms): 251 s on 16 vCPUs (AMD EPYC).", "HSE06 single point with a search for lower states in our DFT code (244 atoms): 364 s on 32 vCPUs (AMD EPYC).", "HSE06 relaxation of a reaction's end in our DFT code, 2 runs (245 atoms): 305 to 787 s each on 16 vCPUs (Intel Xeon).", "HSE06 elastic band in our DFT code (245 atoms): 2,859 s on 32 vCPUs (AMD EPYC 9755).", "HSE06 single point with a search for lower states in our DFT code, 3 runs (245 atoms): 30 to 33 s each on one H100.", "HSE06 relaxation of a reaction's end in our DFT code (243 atoms): 20 s on one H200.", "HSE06 single point with a search for lower states in our DFT code (243 atoms): 26 s on one H200.", "HISS single point with a search for lower states in our DFT code, 3 runs (245 atoms): 44 to 50 s each on one H100.", "HISS single point with a search for lower states in our DFT code (244 atoms): 365 s on 32 vCPUs (AMD EPYC).", "HISS single point with a search for lower states in our DFT code (243 atoms): 43 s on one H200.", "r²SCAN displacements of hydrogen in our DFT code, 3 runs (245 atoms): 285 to 1,016 s each on 16 vCPUs (AMD EPYC, Intel Xeon)."]}